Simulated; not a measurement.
{"formula": "Ba2RhIn", "space_group": "Amm2", "property": "optical response and colour of a metal", "method": {"name": "r²SCAN", "program": "dft", "known_error": "In our tests on 21 metals, its reflectance near 633 nm missed the measured one by 4 percentage points in the median, but by 19 to 28 in copper, TiN and AuAl₂, and in an earlier test by 38 in VN."}, "notes": ["The spectrum is that of independent particles, without local fields or spin–orbit coupling. The free electrons' damping isn't calculated, but taken as 0.1 eV. The transitions between bands are smeared by 0.1 eV, and their lifetimes, which would smooth peaks and dips, are left out.", "A reflectance is a flat surface's at normal incidence, and the colour is that of its mirror reflection in daylight. They and ε are means over polarisations. The film is free-standing and has that mean ε, and the sunlight is AM1.5G. The sphere is far smaller than the wavelength, and a value for a range is a mean over photon energy. The dip is the lowest clear local minimum from 390 to 750 nm, and its place is only rough.", "The lowest plasmon is taken as the first energy at which ε₁ rises through zero with an ε₂ under 2, or under 5 if that zero is sharp. The strongest peak of energy loss can lie far higher. Over 8 eV ε₁ often grazes zero, so the plasmon can be many eV wide, and another zero could have counted. Its energy hasn't been tested against measurement."], "caution": "The crystal's structure or ground state is in some doubt; see the notes after the results.", "values": {"unscreened_plasma_energy_of_free_electrons_eV": 2.48, "least_unscreened_plasma_energy_over_polarisations_eV": 1.53, "polarisation_of_plasmon_and_onset": "along a", "lowest_plasmon_eV": 8.36, "interband_onset_eV": null, "reflectance_percent": {"450 nm": 53, "550 nm": 49, "633 nm": 53, "650 nm": 53}, "permittivity_at_633_nm": {"ε1": -1.5, "ε2": 15}, "dip_in_reflectance": {"wavelength_nm": 540, "reflectance_percent": 49}, "interband_ε2": {"0.5 eV": 39, "0.75 eV": 30, "1 eV": 27, "1.25 eV": 20, "1.5 eV": 14, "2 eV": 14, "3 eV": 7.8, "5 eV": 2.7}, "plasmonic_quality_−ε1/ε2_at_633_nm": 0.1, "colour_CIELAB": {"L*": 76, "a*": 4, "b*": -2, "C*": 4}, "sunlight_absorbed_by_an_opaque_piece_percent": 46, "daylight_through_a_10_nm_film_percent": 35, "width_of_hyperbolic_range_eV": 0.0, "absorption_of_a_small_sphere_in_water_um2_per_um3": {"400 to 700 nm": 24, "700 to 1350 nm": 6.5}, "mean_interband_ε2_from_800_to_2500_nm": 25}, "structure": {"cell": {"a": 4.791, "b": 4.79, "c": 12.646}, "sites": [["Ba", "2a", 0, 0, 0], ["Ba", "2b", 0.5, 0, 0.2717], ["Rh", "2a", 0, 0, 0.6682], ["In", "2b", 0.5, 0, 0.5728]], "relaxed_in": "r²SCAN", "starting_structure": "a calculated one from the Alexandria database"}, "ground_state": {"method": "r²SCAN", "program": "dft", "energy_above_hull_meV_per_atom": 60, "magnetic_order": "none"}, "notes_on_the_results": {"notes": ["The free electrons' plasma energy is 2.48 eV (2.8 along a, 2.8 along b and 1.5 along c). The plasmon is given for light polarised along a, where the crystal conducts best. That polarisation's ε₁ first rises through zero at 4.52 eV, but with an ε₂ of 2.6 that is too damped to count as a plasmon. With such a loss a zero counts only if its width is under a fifth of its energy, and this one's width is 2.24 eV. The lowest zero that is sharp, or has little loss, is the plasmon at 8.36 eV. By axis, the lowest plasmons are: none under 8 eV (a zero at 4.52 eV is too damped) along a, none under 8 eV (a zero at 0.76 eV is too damped) along b and 7.99 eV (a zero at 0.23 eV is too damped) along c.", "Up to 8 eV, the mean ε₂ of the transitions between bands has a local peak of 3.9 at 6.1 eV. For light polarised along a, the ε₂ of the transitions between bands is already over 1 at 0.3 eV, the lowest energy that is looked at, so no onset is given. A clear window, in which it stays under 1 just above the plasmon, is looked for only where the plasmon lies under 5 eV.", "At 633 nm, by axis, ε is −7.7 + 12i along a, 0.44 + 16i along b and 2.8 + 17i along c. Depending on the polarisation, it reflects 62% along a, 50% along b and 48% along c, a contrast of 14 points.", "Between 0.5 and 5 eV, a small sphere of it in water absorbs with its most prominent peak at 4.00 eV, where its cross-section for each volume is 97 μm² per μm³ and ε is −1.7 + 2.6i for the polarisation that absorbs most. The sphere's plasmon needs ε₁ near −3.5 and a small ε₂.", "From 0.3 eV, the lowest energy that is looked at, to 2.60 eV, ε₁ is negative for one polarisation and positive for another, and that is the widest of several such stretches. But to count as hyperbolic it has to be larger in size than ε₂ in both, and no such range is 0.05 eV wide. Within that stretch it comes nearest at 0.44 eV, where ε is −11 + 94i along a, −27 + 36i along b and 15 + 20i along c.", "The remaining notes are on the crystal's structure and ground state.", "Another structure of this formula, one from Alexandria in space group Cm, lies 38 meV per atom below the crystal."]}, "run_times": {"this_property": ["r²SCAN single point with independent-particle optics (4 atoms, 400 k-points, 100-point k-mesh for the optics, 80 bands, k·p interpolation between the k-points): 84 s on 4 vCPUs (Intel Xeon)."]}}